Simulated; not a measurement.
{"material": "amorphous Al₀.₅Hf₀.₅O₁.₅N₀.₁₇ on 4H-SiC", "family": "amorphous insulators on GaN and silicon carbide", "design": {"channel": "4H-SiC", "host": "Al", "guest": "Hf", "share": 0.5, "nitrogen": 0.1}, "what": "one periodic stack of amorphous Al₀.₅Hf₀.₅O₁.₅N₀.₁₇ and 4H-SiC(0001), with two interfaces", "formula": "Al20Hf20C120H24N8O70Si120", "method": "Quenched from the melt with the learned potential PET-MAD, and partly relaxed in r²SCAN with the channel's inner planes held. The barriers use this stack's line-up, HSE06 edges for the channel, and dielectric-dependent PBE0 edges for the vibrating glass. The channel is two mirrored halves, whose backs are capped with hydrogen and face each other across a gap.", "check_against_measurements": {"summary": "Barriers for holes were compared with 18 photoemission values from three groups, mostly of simple oxides on GaN. A change of insulator within one group's values was 0.63 eV off, against 1.03 eV for predicting no change, but among the metal oxides alone it was hardly better than predicting no change. Barriers for electrons failed the same check (1.6 eV off, no better than no change), and oxynitrides, the interface's own dipole and the other properties are unchecked.", "properties": {"barrier for holes": {"bar": "missed, with an error in a change of 0.63 eV, where 0.5 was allowed and predicting no change gives 1.03", "least_change_taken_as_resolved": "0.65 eV"}}, "failed": {"barrier for electrons": "an error in a change of 1.63 eV, against a bar of 0.50 and 1.60 for predicting no change"}}, "known_limit": "Against 12 measured cases on GaN and SiC, ten of this method's conduction edges were within about 0.8 eV, as often high as low. MgO's was about 3 eV too low, and that of an oxide of Al and Ti 1.5 eV too high. So a change in the barrier for electrons between insulators was no better than predicting none.", "caveats": ["By our own rule, a cell is partly crystallised if its cations' strongest Bragg peak is over half a perfect crystal's. Glassy ones have 0.15 to 0.4 of it, and some lie between.", "The hybrid's gaps of these glasses can miss those of real films by about 2 eV either way. Silica's is 9.9 eV against a measured 8.9 (Afanas'ev and Stesmans, 2000), and MgO's barriers on GaN are 2.3 eV for holes and 0.1 for electrons, against a measured 1.2 and 2.8 (Supardan and colleagues, 2019)."], "against_photoemission": "This very pair wasn't compared. In the check's Al₂Hf₂O₇ on 4H-SiC, the insulator's conduction edge over the channel's valence edge is 0.24 eV below one group's measured value, and the barrier for holes is 1.01 eV above one group's measured value. Nitrogen moves the valence edge, and this design may miss by another amount.", "quench_ps": 13.8, "partly_crystallised": false, "strongest_bragg_peak_of_the_cations": 0.443, "barriers_ev": {"electrons": 1.246, "holes": 1.364}, "r2scan_gap_at_one_k_point_ev": 2.607, "largest_force_left_ev_angstrom": 0.156, "structure_from_learned_potential": {"lattice_angstrom": [[9.228, 5.328, 0.0], [-9.228, 5.328, 0.0], [0.0, 0.0, 44.594]], "sites_fractional": [["Si", 0.0005, 0.5084, 0.6149], ["Si", 0.167, 0.8416, 0.6154], ["Si", 0.9992, 0.0098, 0.6161], ["Si", 0.1669, 0.34, 0.6146], ["Si", 0.3316, 0.6748, 0.6151], ["Si", 0.333, 0.1709, 0.6131], ["Si", 0.4968, 0.503, 0.617], ["Si", 0.6638, 0.8363, 0.6142], ["Si", 0.5002, 0.0035, 0.6138], ["Si", 0.6654, 0.3391, 0.6138], ["Si", 0.8299, 0.6732, 0.6167], ["Si", 0.8311, 0.1722, 0.6137], ["C", 0.1666, 0.6743, 0.6006], ["C", 0.3337, 0.0032, 0.6002], ["C", 0.1657, 0.1726, 0.6004], ["C", 0.332, 0.5062, 0.6017], ["C", 0.4986, 0.8368, 0.6003], ["C", 0.4987, 0.339, 0.6005], ["C", 0.6635, 0.6692, 0.6009], ["C", 0.8311, 0.004, 0.6009], ["C", 0.6653, 0.1705, 0.6], ["C", 0.8333, 0.5072, 0.6012], ["C", 0.9992, 0.8404, 0.6025], ["C", 0.9994, 0.3388, 0.6009], ["Si", 0.1667, 0.6682, 0.5582], ["Si", 0.3332, 1.0, 0.5579], ["Si", 0.1662, 0.1676, 0.5581], ["Si", 0.3333, 0.5011, 0.5586], ["Si", 0.4995, 0.8335, 0.5579], ["Si", 0.4999, 0.3349, 0.5582], ["Si", 0.666, 0.6666, 0.5586], ["Si", 0.833, 0.0003, 0.5582], ["Si", 0.6663, 0.167, 0.5578], ["Si", 0.8334, 0.5018, 0.5586], ["Si", 0.9997, 0.8345, 0.559], ["Si", 0.0, 0.3343, 0.5582], ["C", 0.1667, 0.5, 0.5441], ["C", 0.3333, 0.8333, 0.5441], ["C", 0.1667, 1.0, 0.5441], ["C", 0.3333, 0.3333, 0.5441], ["C", 0.5, 0.6667, 0.5441], ["C", 0.5, 0.1667, 0.5441], ["C", 0.6667, 0.5, 0.5441], ["C", 0.8333, 0.8333, 0.5441], ["C", 0.6667, 1.0, 0.5441], ["C", 0.8333, 0.3333, 0.5441], ["C", 0.0, 0.6667, 0.5441], ["C", 0.0, 0.1667, 0.5441], ["Si", 0.1667, 0.5, 0.5016], ["Si", 0.3333, 0.8333, 0.5016], ["Si", 0.1667, 1.0, 0.5016], ["Si", 0.3333, 0.3333, 0.5016], ["Si", 0.5, 0.6667, 0.5016], ["Si", 0.5, 0.1667, 0.5016], ["Si", 0.6667, 0.5, 0.5016], ["Si", 0.8333, 0.8333, 0.5016], ["Si", 0.6667, 1.0, 0.5016], ["Si", 0.8333, 0.3333, 0.5016], ["Si", 0.0, 0.6667, 0.5016], ["Si", 0.0, 0.1667, 0.5016], ["C", 0.1667, 0.6667, 0.4875], ["C", 0.3333, 0.0, 0.4875], ["C", 0.1667, 0.1667, 0.4875], ["C", 0.3333, 0.5, 0.4875], ["C", 0.5, 0.8333, 0.4875], ["C", 0.5, 0.3333, 0.4875], ["C", 0.6667, 0.6667, 0.4875], ["C", 0.8333, 0.0, 0.4875], ["C", 0.6667, 0.1667, 0.4875], ["C", 0.8333, 0.5, 0.4875], ["C", 0.0, 0.8333, 0.4875], ["C", 0.0, 0.3333, 0.4875], ["Si", 0.1667, 0.6667, 0.4451], ["Si", 0.3333, 0.0, 0.4451], ["Si", 0.1667, 0.1667, 0.4451], ["Si", 0.3333, 0.5, 0.4451], ["Si", 0.5, 0.8333, 0.4451], ["Si", 0.5, 0.3333, 0.4451], ["Si", 0.6667, 0.6667, 0.4451], ["Si", 0.8333, 0.0, 0.4451], ["Si", 0.6667, 0.1667, 0.4451], ["Si", 0.8333, 0.5, 0.4451], ["Si", 0.0, 0.8333, 0.4451], ["Si", 0.0, 0.3333, 0.4451], ["C", 1.0, 0.5, 0.4311], ["C", 0.1667, 0.8333, 0.4311], ["C", 0.0, 0.0, 0.4311], ["C", 0.1667, 0.3333, 0.4311], ["C", 0.3333, 0.6667, 0.4311], ["C", 0.3333, 0.1667, 0.4311], ["C", 0.5, 0.5, 0.4311], ["C", 0.6667, 0.8333, 0.4311], ["C", 0.5, 1.0, 0.4311], ["C", 0.6667, 0.3333, 0.4311], ["C", 0.8333, 0.6667, 0.4311], ["C", 0.8333, 0.1667, 0.4311], ["Si", 1.0, 0.5, 0.3887], ["Si", 0.1667, 0.8333, 0.3887], ["Si", 0.0, 0.0, 0.3887], ["Si", 0.1667, 0.3333, 0.3887], ["Si", 0.3333, 0.6667, 0.3887], ["Si", 0.3333, 0.1667, 0.3887], ["Si", 0.5, 0.5, 0.3887], ["Si", 0.6667, 0.8333, 0.3887], ["Si", 0.5, 1.0, 0.3887], ["Si", 0.6667, 0.3333, 0.3887], ["Si", 0.8333, 0.6667, 0.3887], ["Si", 0.8333, 0.1667, 0.3887], ["C", 0.1667, 0.6667, 0.3745], ["C", 0.3333, 0.0, 0.3745], ["C", 0.1667, 0.1667, 0.3745], ["C", 0.3333, 0.5, 0.3745], ["C", 0.5, 0.8333, 0.3745], ["C", 0.5, 0.3333, 0.3745], ["C", 0.6667, 0.6667, 0.3745], ["C", 0.8333, 0.0, 0.3745], ["C", 0.6667, 0.1667, 0.3745], ["C", 0.8333, 0.5, 0.3745], ["C", 0.0, 0.8333, 0.3745], ["C", 0.0, 0.3333, 0.3745], ["H", 0.1667, 0.6667, 0.3505], ["H", 0.3333, 0.0, 0.3505], ["H", 0.1667, 0.1667, 0.3505], ["H", 0.3333, 0.5, 0.3505], ["H", 0.5, 0.8333, 0.3505], ["H", 0.5, 0.3333, 0.3505], ["H", 0.6667, 0.6667, 0.3505], ["H", 0.8333, 0.0, 0.3505], ["H", 0.6667, 0.1667, 0.3505], ["H", 0.8333, 0.5, 0.3505], ["H", 0.0, 0.8333, 0.3505], ["H", 0.0, 0.3333, 0.3505], ["Si", 0.0019, 0.5014, 0.0007], ["Si", 0.1682, 0.8339, 0.0017], ["Si", 0.0008, 0.9975, 0.0013], ["Si", 0.1675, 0.3334, 0.9983], ["Si", 0.3393, 0.6655, 0.9988], ["Si", 0.3324, 0.1639, 0.9997], ["Si", 0.5039, 0.501, 0.9998], ["Si", 0.6707, 0.8338, 0.0003], ["Si", 0.5001, 0.9983, 0.9977], ["Si", 0.6689, 0.3315, 0.0014], ["Si", 0.8363, 0.667, 0.0032], ["Si", 0.8358, 0.1677, 0.9984], ["C", 0.1714, 0.6666, 0.0135], ["C", 0.3361, 0.0003, 0.0141], ["C", 0.1676, 0.1668, 0.0135], ["C", 0.3358, 0.4989, 0.0131], ["C", 0.5029, 0.8337, 0.0132], ["C", 0.5003, 0.332, 0.0134], ["C", 0.6682, 0.6671, 0.0148], ["C", 0.8353, 0.0012, 0.0139], ["C", 0.6668, 0.164, 0.0134], ["C", 0.8344, 0.4988, 0.0152], ["C", 0.0019, 0.8327, 0.016], ["C", 0.0017, 0.334, 0.0134], ["Si", 0.1679, 0.6665, 0.0563], ["Si", 0.3343, 0.0004, 0.0564], ["Si", 0.1669, 0.167, 0.0562], ["Si", 0.3336, 0.4999, 0.056], ["Si", 0.5004, 0.8337, 0.056], ["Si", 0.4996, 0.3329, 0.0563], ["Si", 0.6665, 0.6669, 0.057], ["Si", 0.8334, 0.0005, 0.0564], ["Si", 0.6664, 0.1656, 0.0561], ["Si", 0.8335, 0.4994, 0.0572], ["Si", 0.0004, 0.8334, 0.0575], ["Si", 0.0002, 0.3332, 0.056], ["C", 0.1667, 0.5, 0.0705], ["C", 0.3333, 0.8333, 0.0705], ["C", 0.1667, 1.0, 0.0705], ["C", 0.3333, 0.3333, 0.0705], ["C", 0.5, 0.6667, 0.0705], ["C", 0.5, 0.1667, 0.0705], ["C", 0.6667, 0.5, 0.0705], ["C", 0.8333, 0.8333, 0.0705], ["C", 0.6667, 1.0, 0.0705], ["C", 0.8333, 0.3333, 0.0705], ["C", 0.0, 0.6667, 0.0705], ["C", 0.0, 0.1667, 0.0705], ["Si", 0.1667, 0.5, 0.1129], ["Si", 0.3333, 0.8333, 0.1129], ["Si", 0.1667, 1.0, 0.1129], ["Si", 0.3333, 0.3333, 0.1129], ["Si", 0.5, 0.6667, 0.1129], ["Si", 0.5, 0.1667, 0.1129], ["Si", 0.6667, 0.5, 0.1129], ["Si", 0.8333, 0.8333, 0.1129], ["Si", 0.6667, 1.0, 0.1129], ["Si", 0.8333, 0.3333, 0.1129], ["Si", 0.0, 0.6667, 0.1129], ["Si", 0.0, 0.1667, 0.1129], ["C", 0.1667, 0.6667, 0.1271], ["C", 0.3333, 0.0, 0.1271], ["C", 0.1667, 0.1667, 0.1271], ["C", 0.3333, 0.5, 0.1271], ["C", 0.5, 0.8333, 0.1271], ["C", 0.5, 0.3333, 0.1271], ["C", 0.6667, 0.6667, 0.1271], ["C", 0.8333, 0.0, 0.1271], ["C", 0.6667, 0.1667, 0.1271], ["C", 0.8333, 0.5, 0.1271], ["C", 0.0, 0.8333, 0.1271], ["C", 0.0, 0.3333, 0.1271], ["Si", 0.1667, 0.6667, 0.1694], ["Si", 0.3333, 0.0, 0.1694], ["Si", 0.1667, 0.1667, 0.1694], ["Si", 0.3333, 0.5, 0.1694], ["Si", 0.5, 0.8333, 0.1694], ["Si", 0.5, 0.3333, 0.1694], ["Si", 0.6667, 0.6667, 0.1694], ["Si", 0.8333, 0.0, 0.1694], ["Si", 0.6667, 0.1667, 0.1694], ["Si", 0.8333, 0.5, 0.1694], ["Si", 0.0, 0.8333, 0.1694], ["Si", 0.0, 0.3333, 0.1694], ["C", 1.0, 0.5, 0.1834], ["C", 0.1667, 0.8333, 0.1834], ["C", 0.0, 0.0, 0.1834], ["C", 0.1667, 0.3333, 0.1834], ["C", 0.3333, 0.6667, 0.1834], ["C", 0.3333, 0.1667, 0.1834], ["C", 0.5, 0.5, 0.1834], ["C", 0.6667, 0.8333, 0.1834], ["C", 0.5, 1.0, 0.1834], ["C", 0.6667, 0.3333, 0.1834], ["C", 0.8333, 0.6667, 0.1834], ["C", 0.8333, 0.1667, 0.1834], ["Si", 1.0, 0.5, 0.2258], ["Si", 0.1667, 0.8333, 0.2258], ["Si", 0.0, 0.0, 0.2258], ["Si", 0.1667, 0.3333, 0.2258], ["Si", 0.3333, 0.6667, 0.2258], ["Si", 0.3333, 0.1667, 0.2258], ["Si", 0.5, 0.5, 0.2258], ["Si", 0.6667, 0.8333, 0.2258], ["Si", 0.5, 1.0, 0.2258], ["Si", 0.6667, 0.3333, 0.2258], ["Si", 0.8333, 0.6667, 0.2258], ["Si", 0.8333, 0.1667, 0.2258], ["C", 0.1667, 0.6667, 0.24], ["C", 0.3333, 0.0, 0.24], ["C", 0.1667, 0.1667, 0.24], ["C", 0.3333, 0.5, 0.24], ["C", 0.5, 0.8333, 0.24], ["C", 0.5, 0.3333, 0.24], ["C", 0.6667, 0.6667, 0.24], ["C", 0.8333, 0.0, 0.24], ["C", 0.6667, 0.1667, 0.24], ["C", 0.8333, 0.5, 0.24], ["C", 0.0, 0.8333, 0.24], ["C", 0.0, 0.3333, 0.24], ["H", 0.1667, 0.6667, 0.264], ["H", 0.3333, 0.0, 0.264], ["H", 0.1667, 0.1667, 0.264], ["H", 0.3333, 0.5, 0.264], ["H", 0.5, 0.8333, 0.264], ["H", 0.5, 0.3333, 0.264], ["H", 0.6667, 0.6667, 0.264], ["H", 0.8333, 0.0, 0.264], ["H", 0.6667, 0.1667, 0.264], ["H", 0.8333, 0.5, 0.264], ["H", 0.0, 0.8333, 0.264], ["H", 0.0, 0.3333, 0.264], ["Al", 0.2991, 0.3819, 0.7909], ["Hf", 0.4468, 0.2956, 0.7321], ["O", 0.6852, 0.8335, 0.9629], ["Hf", 0.9191, 0.7709, 0.7232], ["O", 0.4574, 0.369, 0.7797], ["O", 0.0051, 0.8322, 0.9227], ["O", 0.6624, 0.4308, 0.7382], ["O", 0.6743, 0.1713, 0.9127], ["Hf", 0.1493, 0.6733, 0.6807], ["Hf", 0.4699, 0.2691, 0.8196], ["O", 0.8139, 0.3247, 0.705], ["O", 0.3581, 0.8335, 0.7953], ["O", 0.0409, 0.3864, 0.9078], ["N", 0.4918, 0.5102, 0.6556], ["O", 0.3615, 0.0674, 0.821], ["O", 0.6483, 0.8276, 0.6517], ["Al", 0.8431, 0.8228, 0.9409], ["O", 0.8366, 0.1798, 0.6515], ["O", 0.4885, 0.1771, 0.7006], ["O", 0.0903, 0.7879, 0.8149], ["Al", 0.1539, 0.3114, 0.9238], ["O", 0.7925, 0.6491, 0.8426], ["O", 0.5452, 0.6264, 0.8775], ["Hf", 0.4829, 0.1626, 0.93], ["Hf", 0.8613, 0.3402, 0.933], ["O", 0.8624, 0.2428, 0.7585], ["O", 0.3206, 0.4339, 0.9062], ["O", 0.5605, 0.367, 0.9163], ["O", 0.0543, 0.9132, 0.8684], ["N", 0.4926, 0.815, 0.9106], ["Hf", 0.4987, 0.7657, 0.7958], ["O", 0.3766, 0.5557, 0.8093], ["Hf", 0.7884, 0.0247, 0.8321], ["O", 0.3255, 0.1562, 0.649], ["Hf", 0.6925, 0.5228, 0.7756], ["Al", 0.9943, 0.1869, 0.668], ["O", 0.8287, 0.9438, 0.9147], ["N", 0.8827, 0.7153, 0.7687], ["O", 0.2754, 0.2456, 0.7021], ["O", 0.0184, 0.5292, 0.6511], ["O", 0.6401, 0.9989, 0.7009], ["Al", 0.9588, 0.8066, 0.8367], ["O", 0.5687, 0.0818, 0.7589], ["O", 0.893, 0.9096, 0.816], ["O", 0.7156, 0.7049, 0.7089], ["O", 0.7079, 0.942, 0.7883], ["Hf", 0.6627, 0.19, 0.6788], ["O", 0.0302, 0.6446, 0.8694], ["Al", 0.6577, 0.6748, 0.6697], ["O", 0.3223, 0.1485, 0.9623], ["Hf", 0.3659, 0.4552, 0.8583], ["O", 0.3125, 0.8613, 0.8621], ["O", 0.159, 0.3391, 0.6526], ["O", 0.8135, 0.6833, 0.6529], ["O", 0.085, 0.954, 0.7064], ["Hf", 0.6871, 0.5456, 0.878], ["O", 0.3572, 0.6707, 0.9616], ["O", 0.6966, 0.6552, 0.9211], ["Al", 0.018, 0.6768, 0.9397], ["Hf", 0.365, 0.9271, 0.7474], ["Hf", 0.6803, 0.9965, 0.9322], ["O", 0.8378, 0.6668, 0.9659], ["O", 0.5116, 0.9987, 0.6513], ["Hf", 0.7158, 0.0364, 0.7444], ["O", 0.3336, 0.6953, 0.6527], ["O", 0.3232, 0.8732, 0.7017], ["O", 0.6853, 0.3608, 0.8017], ["N", 0.8309, 0.1723, 0.9602], ["N", 0.1791, 0.7089, 0.9172], ["O", 0.9982, 0.038, 0.6523], ["O", 0.5661, 0.8594, 0.8405], ["O", 0.8438, 0.5219, 0.9206], ["O", 0.1635, 0.7816, 0.7542], ["O", 0.1213, 0.1344, 0.9151], ["Al", 0.9853, 0.012, 0.8897], ["O", 0.1702, 0.2852, 0.7639], ["Al", 0.821, 0.8524, 0.7787], ["O", 0.1695, 0.3376, 0.9622], ["O", 0.2799, 0.2945, 0.8258], ["Al", 0.152, 0.8249, 0.8868], ["Al", 0.6831, 0.5, 0.9432], ["O", 0.9925, 0.5125, 0.9639], ["Hf", 0.9792, 0.4205, 0.7294], ["N", 0.4924, 0.9895, 0.9586], ["Al", 0.0339, 0.6907, 0.7805], ["Al", 0.1239, 0.5697, 0.8874], ["Hf", 0.0881, 0.1276, 0.7332], ["Al", 0.1558, 0.006, 0.9396], ["O", 0.9572, 0.4978, 0.7754], ["N", 0.8878, 0.9607, 0.7447], ["O", 0.0025, 0.2195, 0.7069], ["Hf", 0.3317, 0.4678, 0.6859], ["O", 0.1713, 0.5198, 0.705], ["O", 0.6254, 0.6797, 0.7715], ["O", 0.305, 0.0883, 0.7458], ["O", 0.2941, 0.01, 0.913], ["O", 0.6728, 0.3404, 0.964], ["Hf", 0.4871, 0.6224, 0.9241], ["Al", 0.8248, 0.319, 0.7911], ["Al", 0.5529, 0.6792, 0.7311], ["O", 0.5012, 0.8056, 0.7492], ["O", 0.9868, 0.623, 0.711], ["Al", 0.2791, 0.8843, 0.8242], ["O", 0.6654, 0.328, 0.6497], ["N", 0.5183, 0.3851, 0.8571], ["Hf", 0.2786, 0.0389, 0.6846], ["O", 0.1752, 0.8511, 0.6532], ["O", 0.1604, 0.8345, 0.9651], ["O", 0.9987, 0.9767, 0.9649], ["O", 0.8256, 0.2145, 0.8205], ["O", 0.9219, 0.0905, 0.8649], ["Al", 0.3485, 0.8094, 0.938], ["O", 0.4331, 0.4855, 0.7272], ["Al", 0.5107, 0.8508, 0.6746], ["O", 0.5259, 0.5124, 0.963], ["O", 0.2824, 0.597, 0.8666], ["O", 0.4797, 0.6944, 0.6959], ["Al", 0.4281, 0.7874, 0.8704]]}, "structure_after_r2scan": {"lattice_angstrom": [[9.228, 5.328, 0.0], [-9.228, 5.328, 0.0], [0.0, 0.0, 44.594]], "sites_fractional": [["Si", 0.9999, 0.5051, 0.6145], ["Si", 0.1662, 0.8374, 0.6153], ["Si", 0.9984, 0.0053, 0.6157], ["Si", 0.1662, 0.336, 0.6143], ["Si", 0.3311, 0.6713, 0.6148], ["Si", 0.3321, 0.1666, 0.6132], ["Si", 0.4955, 0.4987, 0.6165], ["Si", 0.6622, 0.8331, 0.6141], ["Si", 0.4996, 0.0003, 0.6137], ["Si", 0.6652, 0.3353, 0.6139], ["Si", 0.8285, 0.67, 0.6165], ["Si", 0.8311, 0.1687, 0.6133], ["C", 0.166, 0.671, 0.6004], ["C", 0.333, 1.0, 0.6002], ["C", 0.1657, 0.1694, 0.6003], ["C", 0.331, 0.503, 0.6015], ["C", 0.4979, 0.8341, 0.6001], ["C", 0.4983, 0.335, 0.6005], ["C", 0.6626, 0.6667, 0.6007], ["C", 0.8301, 0.0004, 0.6007], ["C", 0.6651, 0.1675, 0.5999], ["C", 0.8325, 0.5043, 0.6013], ["C", 0.9986, 0.8367, 0.6024], ["C", 0.9991, 0.3359, 0.6007], ["Si", 0.1667, 0.6677, 0.5582], ["Si", 0.3332, 0.9994, 0.558], ["Si", 0.1663, 0.1671, 0.5581], ["Si", 0.333, 0.5005, 0.5586], ["Si", 0.4994, 0.8331, 0.5579], ["Si", 0.4998, 0.3341, 0.5583], ["Si", 0.6657, 0.6661, 0.5585], ["Si", 0.8327, 0.9996, 0.5582], ["Si", 0.6663, 0.1664, 0.5578], ["Si", 0.8332, 0.5012, 0.5586], ["Si", 0.9996, 0.8338, 0.559], ["Si", 1.0, 0.3339, 0.5582], ["C", 0.1667, 0.5, 0.5441], ["C", 0.3333, 0.8333, 0.5441], ["C", 0.1667, 1.0, 0.5441], ["C", 0.3333, 0.3333, 0.5441], ["C", 0.5, 0.6667, 0.5441], ["C", 0.5, 0.1667, 0.5441], ["C", 0.6667, 0.5, 0.5441], ["C", 0.8333, 0.8333, 0.5441], ["C", 0.6667, 1.0, 0.5441], ["C", 0.8333, 0.3333, 0.5441], ["C", 0.0, 0.6667, 0.5441], ["C", 0.0, 0.1667, 0.5441], ["Si", 0.1667, 0.5, 0.5016], ["Si", 0.3333, 0.8333, 0.5016], ["Si", 0.1667, 1.0, 0.5016], ["Si", 0.3333, 0.3333, 0.5016], ["Si", 0.5, 0.6667, 0.5016], ["Si", 0.5, 0.1667, 0.5016], ["Si", 0.6667, 0.5, 0.5016], ["Si", 0.8333, 0.8333, 0.5016], ["Si", 0.6667, 1.0, 0.5016], ["Si", 0.8333, 0.3333, 0.5016], ["Si", 0.0, 0.6667, 0.5016], ["Si", 0.0, 0.1667, 0.5016], ["C", 0.1667, 0.6667, 0.4875], ["C", 0.3333, 0.0, 0.4875], ["C", 0.1667, 0.1667, 0.4875], ["C", 0.3333, 0.5, 0.4875], ["C", 0.5, 0.8333, 0.4875], ["C", 0.5, 0.3333, 0.4875], ["C", 0.6667, 0.6667, 0.4875], ["C", 0.8333, 0.0, 0.4875], ["C", 0.6667, 0.1667, 0.4875], ["C", 0.8333, 0.5, 0.4875], ["C", 0.0, 0.8333, 0.4875], ["C", 0.0, 0.3333, 0.4875], ["Si", 0.1667, 0.6667, 0.4451], ["Si", 0.3333, 0.0, 0.4451], ["Si", 0.1667, 0.1667, 0.4451], ["Si", 0.3333, 0.5, 0.4451], ["Si", 0.5, 0.8333, 0.4451], ["Si", 0.5, 0.3333, 0.4451], ["Si", 0.6667, 0.6667, 0.4451], ["Si", 0.8333, 0.0, 0.4451], ["Si", 0.6667, 0.1667, 0.4451], ["Si", 0.8333, 0.5, 0.4451], ["Si", 0.0, 0.8333, 0.4451], ["Si", 0.0, 0.3333, 0.4451], ["C", 1.0, 0.5, 0.4311], ["C", 0.1667, 0.8333, 0.4311], ["C", 0.0, 0.0, 0.4311], ["C", 0.1667, 0.3333, 0.4311], ["C", 0.3333, 0.6667, 0.4311], ["C", 0.3333, 0.1667, 0.4311], ["C", 0.5, 0.5, 0.4311], ["C", 0.6667, 0.8333, 0.4311], ["C", 0.5, 1.0, 0.4311], ["C", 0.6667, 0.3333, 0.4311], ["C", 0.8333, 0.6667, 0.4311], ["C", 0.8333, 0.1667, 0.4311], ["Si", 1.0, 0.5, 0.3887], ["Si", 0.1667, 0.8333, 0.3887], ["Si", 0.0, 0.0, 0.3887], ["Si", 0.1667, 0.3333, 0.3887], ["Si", 0.3333, 0.6667, 0.3887], ["Si", 0.3333, 0.1667, 0.3887], ["Si", 0.5, 0.5, 0.3887], ["Si", 0.6667, 0.8333, 0.3887], ["Si", 0.5, 1.0, 0.3887], ["Si", 0.6667, 0.3333, 0.3887], ["Si", 0.8333, 0.6667, 0.3887], ["Si", 0.8333, 0.1667, 0.3887], ["C", 0.1667, 0.6667, 0.3745], ["C", 0.3333, 0.0, 0.3745], ["C", 0.1667, 0.1667, 0.3745], ["C", 0.3333, 0.5, 0.3745], ["C", 0.5, 0.8333, 0.3745], ["C", 0.5, 0.3333, 0.3745], ["C", 0.6667, 0.6667, 0.3745], ["C", 0.8333, 0.0, 0.3745], ["C", 0.6667, 0.1667, 0.3745], ["C", 0.8333, 0.5, 0.3745], ["C", 0.0, 0.8333, 0.3745], ["C", 0.0, 0.3333, 0.3745], ["H", 0.1667, 0.6667, 0.3505], ["H", 0.3333, 0.0, 0.3505], ["H", 0.1667, 0.1667, 0.3505], ["H", 0.3333, 0.5, 0.3505], ["H", 0.5, 0.8333, 0.3505], ["H", 0.5, 0.3333, 0.3505], ["H", 0.6667, 0.6667, 0.3505], ["H", 0.8333, 0.0, 0.3505], ["H", 0.6667, 0.1667, 0.3505], ["H", 0.8333, 0.5, 0.3505], ["H", 0.0, 0.8333, 0.3505], ["H", 0.0, 0.3333, 0.3505], ["Si", 0.001, 0.5004, 0.0002], ["Si", 0.1662, 0.8328, 0.0012], ["Si", 0.9992, 0.996, 0.0013], ["Si", 0.1664, 0.3317, 0.9981], ["Si", 0.3384, 0.6634, 0.9987], ["Si", 0.3313, 0.1622, 0.9997], ["Si", 0.5027, 0.4991, 0.9998], ["Si", 0.67, 0.8323, 0.0005], ["Si", 0.4985, 0.9958, 0.9974], ["Si", 0.6679, 0.3301, 0.0012], ["Si", 0.8353, 0.6654, 0.003], ["Si", 0.8349, 0.1663, 0.9981], ["C", 0.1705, 0.6659, 0.013], ["C", 0.3345, 0.9985, 0.0138], ["C", 0.1667, 0.1654, 0.0133], ["C", 0.3346, 0.497, 0.013], ["C", 0.5018, 0.8318, 0.0131], ["C", 0.4995, 0.3304, 0.0133], ["C", 0.6675, 0.6654, 0.0147], ["C", 0.8344, 1.0, 0.0139], ["C", 0.6658, 0.1626, 0.0132], ["C", 0.8337, 0.4976, 0.015], ["C", 0.0005, 0.8312, 0.0159], ["C", 0.0013, 0.3333, 0.0131], ["Si", 0.1677, 0.6664, 0.0561], ["Si", 0.334, 0.9999, 0.0562], ["Si", 0.1667, 0.1667, 0.0561], ["Si", 0.3334, 0.4995, 0.0559], ["Si", 0.5003, 0.8334, 0.0559], ["Si", 0.4994, 0.3324, 0.0562], ["Si", 0.6664, 0.6666, 0.0568], ["Si", 0.8334, 0.0004, 0.0563], ["Si", 0.6661, 0.1653, 0.0559], ["Si", 0.8334, 0.4992, 0.057], ["Si", 0.0001, 0.8331, 0.0573], ["Si", 0.0001, 0.3331, 0.0558], ["C", 0.1667, 0.5, 0.0705], ["C", 0.3333, 0.8333, 0.0705], ["C", 0.1667, 1.0, 0.0705], ["C", 0.3333, 0.3333, 0.0705], ["C", 0.5, 0.6667, 0.0705], ["C", 0.5, 0.1667, 0.0705], ["C", 0.6667, 0.5, 0.0705], ["C", 0.8333, 0.8333, 0.0705], ["C", 0.6667, 1.0, 0.0705], ["C", 0.8333, 0.3333, 0.0705], ["C", 0.0, 0.6667, 0.0705], ["C", 0.0, 0.1667, 0.0705], ["Si", 0.1667, 0.5, 0.1129], ["Si", 0.3333, 0.8333, 0.1129], ["Si", 0.1667, 1.0, 0.1129], ["Si", 0.3333, 0.3333, 0.1129], ["Si", 0.5, 0.6667, 0.1129], ["Si", 0.5, 0.1667, 0.1129], ["Si", 0.6667, 0.5, 0.1129], ["Si", 0.8333, 0.8333, 0.1129], ["Si", 0.6667, 1.0, 0.1129], ["Si", 0.8333, 0.3333, 0.1129], ["Si", 0.0, 0.6667, 0.1129], ["Si", 0.0, 0.1667, 0.1129], ["C", 0.1667, 0.6667, 0.1271], ["C", 0.3333, 0.0, 0.1271], ["C", 0.1667, 0.1667, 0.1271], ["C", 0.3333, 0.5, 0.1271], ["C", 0.5, 0.8333, 0.1271], ["C", 0.5, 0.3333, 0.1271], ["C", 0.6667, 0.6667, 0.1271], ["C", 0.8333, 0.0, 0.1271], ["C", 0.6667, 0.1667, 0.1271], ["C", 0.8333, 0.5, 0.1271], ["C", 0.0, 0.8333, 0.1271], ["C", 0.0, 0.3333, 0.1271], ["Si", 0.1667, 0.6667, 0.1694], ["Si", 0.3333, 0.0, 0.1694], ["Si", 0.1667, 0.1667, 0.1694], ["Si", 0.3333, 0.5, 0.1694], ["Si", 0.5, 0.8333, 0.1694], ["Si", 0.5, 0.3333, 0.1694], ["Si", 0.6667, 0.6667, 0.1694], ["Si", 0.8333, 0.0, 0.1694], ["Si", 0.6667, 0.1667, 0.1694], ["Si", 0.8333, 0.5, 0.1694], ["Si", 0.0, 0.8333, 0.1694], ["Si", 0.0, 0.3333, 0.1694], ["C", 1.0, 0.5, 0.1834], ["C", 0.1667, 0.8333, 0.1834], ["C", 0.0, 0.0, 0.1834], ["C", 0.1667, 0.3333, 0.1834], ["C", 0.3333, 0.6667, 0.1834], ["C", 0.3333, 0.1667, 0.1834], ["C", 0.5, 0.5, 0.1834], ["C", 0.6667, 0.8333, 0.1834], ["C", 0.5, 1.0, 0.1834], ["C", 0.6667, 0.3333, 0.1834], ["C", 0.8333, 0.6667, 0.1834], ["C", 0.8333, 0.1667, 0.1834], ["Si", 1.0, 0.5, 0.2258], ["Si", 0.1667, 0.8333, 0.2258], ["Si", 0.0, 0.0, 0.2258], ["Si", 0.1667, 0.3333, 0.2258], ["Si", 0.3333, 0.6667, 0.2258], ["Si", 0.3333, 0.1667, 0.2258], ["Si", 0.5, 0.5, 0.2258], ["Si", 0.6667, 0.8333, 0.2258], ["Si", 0.5, 1.0, 0.2258], ["Si", 0.6667, 0.3333, 0.2258], ["Si", 0.8333, 0.6667, 0.2258], ["Si", 0.8333, 0.1667, 0.2258], ["C", 0.1667, 0.6667, 0.24], ["C", 0.3333, 0.0, 0.24], ["C", 0.1667, 0.1667, 0.24], ["C", 0.3333, 0.5, 0.24], ["C", 0.5, 0.8333, 0.24], ["C", 0.5, 0.3333, 0.24], ["C", 0.6667, 0.6667, 0.24], ["C", 0.8333, 0.0, 0.24], ["C", 0.6667, 0.1667, 0.24], ["C", 0.8333, 0.5, 0.24], ["C", 0.0, 0.8333, 0.24], ["C", 0.0, 0.3333, 0.24], ["H", 0.1667, 0.6667, 0.264], ["H", 0.3333, 0.0, 0.264], ["H", 0.1667, 0.1667, 0.264], ["H", 0.3333, 0.5, 0.264], ["H", 0.5, 0.8333, 0.264], ["H", 0.5, 0.3333, 0.264], ["H", 0.6667, 0.6667, 0.264], ["H", 0.8333, 0.0, 0.264], ["H", 0.6667, 0.1667, 0.264], ["H", 0.8333, 0.5, 0.264], ["H", 0.0, 0.8333, 0.264], ["H", 0.0, 0.3333, 0.264], ["Al", 0.3027, 0.3686, 0.7906], ["Hf", 0.4476, 0.2816, 0.7326], ["O", 0.6852, 0.8328, 0.963], ["Hf", 0.914, 0.7596, 0.7214], ["O", 0.4614, 0.3559, 0.7799], ["O", 0.0006, 0.8331, 0.9221], ["O", 0.6637, 0.4167, 0.7381], ["O", 0.6728, 0.1675, 0.9126], ["Hf", 0.1496, 0.6639, 0.6804], ["Hf", 0.469, 0.2544, 0.8196], ["O", 0.8202, 0.3162, 0.704], ["O", 0.371, 0.8249, 0.7953], ["O", 0.0386, 0.3833, 0.9073], ["N", 0.4882, 0.5025, 0.6549], ["O", 0.3577, 0.053, 0.8182], ["O", 0.6425, 0.8207, 0.6515], ["Al", 0.8394, 0.8208, 0.9413], ["O", 0.8373, 0.1736, 0.651], ["O", 0.4934, 0.1707, 0.7001], ["O", 0.0971, 0.7734, 0.8132], ["Al", 0.1494, 0.3048, 0.9236], ["O", 0.7943, 0.6276, 0.8436], ["O", 0.5395, 0.6143, 0.8771], ["Hf", 0.482, 0.1594, 0.9301], ["Hf", 0.8598, 0.3383, 0.9328], ["O", 0.8671, 0.2307, 0.7574], ["O", 0.3155, 0.4253, 0.9059], ["O", 0.5606, 0.3646, 0.9162], ["O", 0.067, 0.9103, 0.8678], ["N", 0.4928, 0.808, 0.9105], ["Hf", 0.5071, 0.7525, 0.7958], ["O", 0.379, 0.542, 0.8091], ["Hf", 0.7974, 0.0055, 0.8314], ["O", 0.3245, 0.1492, 0.6491], ["Hf", 0.7006, 0.5074, 0.7757], ["Al", 0.9934, 0.1782, 0.6675], ["O", 0.8267, 0.9404, 0.9143], ["N", 0.8889, 0.7023, 0.7665], ["O", 0.2769, 0.2305, 0.702], ["O", 0.0187, 0.5239, 0.6507], ["O", 0.6422, 0.9897, 0.7007], ["Al", 0.9687, 0.7782, 0.8391], ["O", 0.5756, 0.0659, 0.7591], ["O", 0.8941, 0.882, 0.8166], ["O", 0.7106, 0.6927, 0.708], ["O", 0.716, 0.9263, 0.7875], ["Hf", 0.6657, 0.1828, 0.6783], ["O", 0.0438, 0.6557, 0.8672], ["Al", 0.6515, 0.6682, 0.6692], ["O", 0.3221, 0.1454, 0.9621], ["Hf", 0.3613, 0.4419, 0.8577], ["O", 0.3272, 0.861, 0.8613], ["O", 0.158, 0.3316, 0.6523], ["O", 0.8096, 0.6789, 0.6526], ["O", 0.0883, 0.9401, 0.7058], ["Hf", 0.6792, 0.5327, 0.8787], ["O", 0.3558, 0.6657, 0.9615], ["O", 0.693, 0.6521, 0.9211], ["Al", 0.0165, 0.677, 0.9386], ["Hf", 0.372, 0.9108, 0.7474], ["Hf", 0.6806, 0.9929, 0.932], ["O", 0.8362, 0.6639, 0.9655], ["O", 0.5098, 0.9938, 0.6513], ["Hf", 0.7239, 0.0234, 0.7437], ["O", 0.3325, 0.6898, 0.6523], ["O", 0.3357, 0.8624, 0.7005], ["O", 0.6818, 0.3377, 0.8017], ["N", 0.8303, 0.1703, 0.9598], ["N", 0.1796, 0.7076, 0.9166], ["O", 0.9974, 0.0304, 0.6518], ["O", 0.5747, 0.8452, 0.8402], ["O", 0.8429, 0.5204, 0.9193], ["O", 0.1763, 0.7495, 0.7536], ["O", 0.1204, 0.1284, 0.9155], ["Al", 0.9886, 0.9977, 0.8902], ["O", 0.1797, 0.2708, 0.7628], ["Al", 0.8276, 0.8359, 0.7788], ["O", 0.1681, 0.3347, 0.9619], ["O", 0.2795, 0.281, 0.8254], ["Al", 0.1721, 0.8343, 0.8864], ["Al", 0.6826, 0.4986, 0.9433], ["O", 0.9901, 0.5111, 0.9633], ["Hf", 0.9799, 0.4138, 0.7293], ["N", 0.4899, 0.9848, 0.9582], ["Al", 0.0385, 0.6769, 0.7789], ["Al", 0.1256, 0.5696, 0.8865], ["Hf", 0.0897, 0.1129, 0.7323], ["Al", 0.1539, 0.0016, 0.9403], ["O", 0.9464, 0.4809, 0.7751], ["N", 0.8897, 0.9439, 0.7438], ["O", 0.0029, 0.2028, 0.7064], ["Hf", 0.3306, 0.4553, 0.6858], ["O", 0.1684, 0.5063, 0.7042], ["O", 0.6296, 0.6617, 0.7714], ["O", 0.3094, 0.0689, 0.7445], ["O", 0.2944, 0.0064, 0.9124], ["O", 0.6721, 0.3389, 0.9636], ["Hf", 0.4819, 0.6127, 0.9243], ["Al", 0.8214, 0.2972, 0.7905], ["Al", 0.5522, 0.6634, 0.7309], ["O", 0.5064, 0.7903, 0.7491], ["O", 0.9864, 0.6144, 0.7104], ["Al", 0.2849, 0.8717, 0.8232], ["O", 0.6659, 0.3218, 0.6498], ["N", 0.5133, 0.3721, 0.8571], ["Hf", 0.2841, 0.0302, 0.6843], ["O", 0.1755, 0.8429, 0.653], ["O", 0.1549, 0.8347, 0.9645], ["O", 0.9956, 0.9748, 0.9649], ["O", 0.8318, 0.1942, 0.8189], ["O", 0.9285, 0.0758, 0.8644], ["Al", 0.3502, 0.8043, 0.9377], ["O", 0.4347, 0.4713, 0.7266], ["Al", 0.5021, 0.842, 0.6757], ["O", 0.5242, 0.508, 0.9629], ["O", 0.2826, 0.5909, 0.8661], ["O", 0.4765, 0.6815, 0.6957], ["Al", 0.4356, 0.7779, 0.8698]]}, "definitions": "The barrier for holes is the channel's valence edge less the insulator's, and that for electrons is the insulator's conduction edge less the channel's. By our own rule, the glass's valence edge passes over one filled level for every 20 anions, which in oxides usually puts it 0.2 to 0.7 eV under the highest, and with nitrogen can put it further. Its conduction edge passes over up to as many empty levels that are spread over fewer than ten atoms.", "run_times": ["r²SCAN and HSE06 on the channel's crystal (8 atoms): 8 s on 16 vCPUs (Intel Xeon).", "melt, quench and vibrations of the glass with PET-MAD, 6 runs (112 atoms): 1,191 to 1,265 s each on 4 vCPUs (Intel Xeon).", "r²SCAN relaxation of the glass in the DFT code, 6 runs (112 atoms): 150 to 450 s each on 16 vCPUs (AMD EPYC).", "levels of the glass in the DFT code, once with HSE06 and twice with dielectric-dependent PBE0, 6 runs (112 atoms): 351 to 1,227 s each on 16 vCPUs (AMD EPYC, Intel Xeon).", "melt and quench of the insulator on the channel with PET-MAD, 10 runs (286 atoms): 765 to 1,638 s each on 16 vCPUs (AMD EPYC, Intel Xeon).", "r²SCAN relaxation of the stack in the DFT code, 10 runs (382 atoms): 304 to 723 s each on 16 vCPUs (Intel Xeon)."]}